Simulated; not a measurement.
{"formula": "Y3IrTe2", "space_group": "Immm", "property": "magnetic moments under pressure", "method": {"name": "r²SCAN+rVV10, from cells of slightly less and more volume with the shape and atoms relaxed, at 0 K", "program": "dft", "known_error": "In our tests of r²SCAN on three strongly magnetic metals, the net moment's fall with pressure was within 12% of the measured one in two of them, but three times too small in YFe₂, and in 29 crystals whose d ln m/d ln V was 1 or more, another meta-GGA found no magnetic order in half, and typically differed by a factor of two in the rest."}, "notes": ["The values leave out spin–orbit coupling."], "caution": "The crystal's structure or ground state is in some doubt; see the notes after the results.", "values": {"log_moment_slope_with_log_volume": 3.32, "hydrostatic_bulk_modulus_GPa": 70.2}, "structure": {"cell": {"a": 4.123, "b": 6.052, "c": 13.199}, "sites": [["Y", "2a", 0, 0, 0], ["Y", "4i", 0, 0, 0.3648], ["Ir", "2d", 0.5, 0, 0.5], ["Te", "4j", 0.5, 0, 0.1786]], "relaxed_in": "r²SCAN+rVV10", "starting_structure": "a calculated one from the Alexandria database"}, "ground_state": {"method": "r²SCAN+rVV10", "program": "dft", "energy_above_hull_meV_per_atom": 91, "magnetic_order": "ferromagnetic", "kind_of_order_is_decided_in_this_method": false}, "notes_on_the_results": {"notes": ["With 2% less and more volume (steps of 0.02 in ln V), and the shape and atoms relaxed, in the same magnetic order, the pressure changes by +1.47 and −1.34 GPa, which is a bulk modulus of 70.2 GPa. Each 1% of volume changes a by 0.34%, b by 0.29% and c by 0.37%.", "The integral of the spin density's size, which is 0.17 μB per atom, changes by −7.34% when squeezed and by +5.94% when stretched, so d ln m/d ln V is 3.32. The net moment changes by −0.064 and +0.050 μB per formula unit.", "The remaining notes are on the crystal's structure and ground state.", "The magnetic order is undecided, since the lowest states are too close to rank with confidence. DFT often gives a metal weak moments that the real one lacks, so this one's may not be real."]}, "run_times": {"this_property": ["r²SCAN+rVV10 relaxation in a fixed cell, 8 runs (6 atoms, 512 k-points, spin-polarised): from 25 s (2 steps) to 47 s (3 steps) on 16 vCPUs (Intel Xeon), summing to 4.3 min."]}}